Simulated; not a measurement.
{"formula": "Ba2Pd2Sn", "space_group": "Fdd2", "property": "relaxed structure and formation energy", "method": {"name": "r²SCAN", "program": "dft", "known_error": "On alloys and other crystals with few anions or none in our tests, it missed measured formation enthalpies by 0.05 eV per atom and volumes by 1.5% on average. Its competing phases and elements may have used any of our builds. Put on one zero, their energies agreed within 0.13 meV per atom in nine of ten, but about one magnetic run in fifty ended in another state."}, "notes": ["A learned potential took the relaxation's first steps, and DFT finished it. No distortion of lower symmetry was looked for, except any that an order of spins or orbitals brings, so the crystal may be unstable against one.", "The values with spin–orbit coupling rest on a further run, with no atom moved. All the others leave it out.", "The hull is built from a list of measured and predicted phases of these elements, in the same method. Most of those were relaxed by a learned potential and then loosely by DFT, which in a few left the potential's cell as it was.", "In our tests the cohesive energies of 22 transition metals missed by 0.4 eV per atom on average, and a compound carries its elements' errors in proportion.", "The formation energy is relative to bcc Ba, fcc Pd (ferromagnetic in r²SCAN, unlike the real metal; the moments lower that metal by about 10 meV per Pd atom) and grey Sn.", "r²SCAN puts grey tin, the reference for Sn, about 0.1 eV per atom too far below white tin, the metal (against the real difference in Mehl et al., arXiv:2010.07168). So a metal's formation energy can be about 0.1 eV too high for each Sn atom, as our fit to measured intermetallics also finds, with a wide scatter. That changes its energy above the hull only where elemental Sn is a competing phase."], "caution": "Some of these results are doubtful; see the notes after them.", "structure": {"cell": {"a": 11.088, "b": 16.568, "c": 6.209}, "sites": [["Ba", "16b", 0.0807, 0.2013, 0], ["Pd", "16b", 0.0878, 0.1258, 0.4996], ["Sn", "8a", 0, 0, 0.2612]], "relaxed_in": "r²SCAN", "before_relaxation": {"source": "a calculated one, made by putting other elements into a structure from the Materials Project or the Crystallography Open Database and relaxing it with the learned potential PET-OMat", "space_group": "Fdd2", "cell": {"a": 11.15, "b": 16.681, "c": 6.354}, "sites": [["Ba", "16b", 0.0815, 0.2015, 0], ["Pd", "16b", 0.0877, 0.1268, 0.496], ["Sn", "8a", 0, 0, 0.2668]]}}, "values": {"formation_energy_eV_per_atom": -0.762, "energy_above_hull_meV_per_atom": 0, "cohesive_energy_eV_per_atom": 3.87, "band_gap_eV": 0.0, "states_at_fermi_level_per_eV_per_atom": 0.07, "unenhanced_sommerfeld_coefficient_mJ_per_K2_per_mol_of_atoms": 0.16, "density_g_per_cm3": 7.06, "volume_Å3_per_atom": 28.52, "magnetic_order": "none", "formation_energy_with_spin_orbit_eV_per_atom": -0.759, "band_gap_with_spin_orbit_eV": 0.0, "states_at_fermi_level_with_spin_orbit_per_eV_per_atom": 0.07, "dimensions_of_bonding": 3, "is_polar": true, "nearest_neighbours_Å": {"Pd–Sn": 2.73, "Ba–Pd": 3.35}, "neighbours": {"Ba": "6 Pd at 3.35 to 3.49 Å, 4 Sn at 3.66 to 3.81 Å and 5 Ba (2 at 3.93, 2 at 4.06 and 1 at 4.09 Å)", "Pd": "2 Sn at 2.73 and 2.74 Å (145° apart), 2 Pd at 3.18 Å and 6 Ba at 3.35 to 3.49 Å", "Sn": "4 Pd (2 at 2.73 and 2 at 2.74 Å) and 8 Ba at 3.66 to 3.81 Å [icosahedron]"}, "lowest_mixture_of_other_formulas": [{"formula": "BaPd2", "space_group": "Fd-3m", "share_of_atoms": 0.4, "formation_energy_eV_per_atom": -0.648, "structure_is_from": "the Materials Project"}, {"formula": "BaPdSn", "space_group": "P2_1/c", "share_of_atoms": 0.4, "formation_energy_eV_per_atom": -0.83, "structure_is_from": "OQMD"}, {"formula": "Ba2Sn", "space_group": "Pnma", "share_of_atoms": 0.2, "formation_energy_eV_per_atom": -0.769, "structure_is_from": "the Materials Project"}], "energy_above_that_mixture_meV_per_atom": -17}, "notes_on_the_results": {"notes": ["The states at the Fermi level are averaged over about 0.1 eV. Its bands overlap so little that this average may be what gives it most of them, so they and the Sommerfeld coefficient are only rough.", "Learned potentials relaxed some other structures of this formula and put them higher, and DFT didn't calculate them, so one may still be lower. The nearest is in space group C2/c, and is estimated to lie about 30 meV per atom higher.", "The relaxed crystal is itself among the listed phases, one built by analogy with a form of Sr₂Pd₂Al.", "No lower state came from starting with parallel spins.", "It has no gap, as the valence and conduction bands overlap, by at least 0.19 eV.", "With spin–orbit coupling it has no gap, as the valence and conduction bands overlap by at least 0.20 eV. Without it there is none, as they overlap by at least 0.19 eV. The two overlaps come from different k-points, so a change in them needn't all be the coupling's.", "Its bands, in r²SCAN, touch or overlap only slightly, and that functional can close a real gap."]}, "run_times": {"relaxation_and_ground_state": ["The learned potential PET-MAD, first guess at the structure, which DFT may not use (10 atoms): 16 s on 4 vCPUs (AMD EPYC).", "r²SCAN single point, 5 runs (10 atoms): from 17 s (144 k-points, light settings) to 43 s (324 k-points) on 4 vCPUs (AMD EPYC), summing to 2.4 min.", "r²SCAN relaxation (10 atoms, 144 k-points, 4 steps): 13 s on 16 vCPUs (AMD EPYC).", "r²SCAN single point with band energies, 2 runs (10 atoms, 160 k-points): 23 s (bands at 147 k-points) and 49 s (bands at 589 k-points) on 16 vCPUs (AMD EPYC).", "r²SCAN single point with band energies, 2 runs (10 atoms, 160 k-points): 28 s (bands at 16 k-points) and 28 s (bands at 17 k-points) on 4 vCPUs (AMD EPYC).", "r²SCAN single point with density of states (10 atoms, 75 k-points, 600-point k-mesh for the density of states): 16 s on 16 vCPUs (AMD EPYC).", "r²SCAN+SOC single point with density of states (10 atoms, 75 k-points, 600-point k-mesh for the density of states): 53 s on 16 vCPUs (AMD EPYC).", "r²SCAN+SOC single point with band energies (10 atoms, 75 k-points, bands at 11 k-points): 22 s on 16 vCPUs (AMD EPYC).", "Together these used 61 vCPU-minutes."]}}